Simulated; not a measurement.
{"formula": "Zr3TiSn", "space_group": "P2_1/c", "property": "Mössbauer parameters", "of": {"nucleus": "119Sn"}, "method": {"name": "r²SCAN", "program": "dft", "known_error": "In our tests its isomer shifts missed 27 measured ones by 0.12 mm/s on average, and its splittings were typically a quarter off, and too large for tin(II)."}, "notes": ["The parameters are for atoms at rest. Velocities are for the γ ray of 23.87 keV. The splitting has the sign of eQVzz, for the excited level's tabulated quadrupole moment Q of −132 mb (Stone, IAEA, INDC(NDS)-0833, 2021).", "The hyperfine field rests on the calculated magnetic order, leaves out its orbital and dipolar parts, and isn't given as a value. At Sb in Pd₂MnSb it was 15% too large (Phys. Rev. C 13, OSTI 7362589).", "The isomer shift is against CaSnO₃ or SnO₂, from the density at the nucleus by a straight line that is fitted to the measured shifts of 27 sites. How well it ranks similar crystals hasn't been tested.", "Spin–orbit coupling is left out, which can move the gradients at and beside Sn. In our tests it moved some heavy elements' by next to nothing, and Bi's in Bi₂Se₃ by over half.", "The gradients are those of the magnetic state, whose order, uneven filling of the orbitals or slight distortion can give a site a gradient or an asymmetry that the structure's symmetry forbids.", "A range runs over a site's atoms, which the magnetic state makes differ.", "The remaining notes are on the crystal's structure and ground state.", "r²SCAN can give a metal moments that are too large, or that the real one lacks, and can choose the wrong order."], "caution": "The crystal's structure or ground state is in some doubt; see the notes after the results.", "structure": {"cell": {"a": 7.552, "b": 6.087, "c": 10.393, "beta": 114.93}, "sites": [["Zr", "4e", 0.0089, 0.0917, 0.2602], ["Zr", "4e", 0.2062, 0.1181, 0.0421], ["Zr", "4e", 0.3973, 0.651, 0.8685], ["Ti", "4e", 0.1894, 0.6214, 0.0586], ["Sn", "4e", 0.3956, 0.1508, 0.8293]], "relaxed_in": "r²SCAN", "starting_structure": "a calculated one from the Alexandria database"}, "values": {"sites": {"Sn": {"isomer_shift_mm_per_s": 1.58, "quadrupole_splitting_mm_per_s": 0.19, "Vzz_1e21_V_per_m2": {"from": -2.33, "to": -2.19}, "asymmetry": 0.24, "contact_hyperfine_field_T": null}}}, "ground_state": {"method": "r²SCAN", "program": "dft", "energy_above_hull_meV_per_atom": 73, "magnetic_order": "antiferromagnetic"}, "notes_on_the_results": {"notes": ["At Sn the calculation gives a contact hyperfine field of size 0.5 to 3.8 T.", "By Löwdin's projections, Sn's valence shell holds 1.33 s and 3.25 p electrons, of which the p orbital along the axis of Vzz holds 1.10 electrons, and the two across it 1.07 each on average. These counts move charge from anions to cations, so they compare only between sites with like neighbours, and to about 0.03 electron. In our tests an imbalance of under 0.2 electron followed the gradient poorly. In a few test crystals an s electron was worth about +3.6 mm/s of shift, and a p electron −0.4.", "The remaining notes are on the crystal's structure and ground state.", "In its magnetic order, a distortion shifts atoms by up to 0.01 Å, which is averaged out in the structure that is given."]}, "run_times": {"this_property": ["r²SCAN single point with electric field gradients, 2 runs (40 atoms, spin-polarised): 9.3 min (80 k-points) and 24 min (144 k-points) on 16 vCPUs (Intel Xeon).", "r²SCAN single point (40 atoms, 128 k-points, spin-polarised): 13 min on 16 vCPUs (Intel Xeon).", "Together these used 12 vCPU-hours."]}}